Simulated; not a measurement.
{"formula": "Ba2ZnSb2", "space_group": "Ibam", "property": "refractive index and optical absorption", "method": {"name": "r²SCAN+rVV10 by independent particles, moved to HSE06's gap, without excitons, local fields, phonons or spin–orbit coupling", "program": "dft", "known_error": "In our tests on 54 crystals with direct gaps over 1.2 eV, it missed the refractive index measured below the gap by 3% on average, while Abbe numbers were about a quarter too high, and absorption near the edge was often only half the measured."}, "notes": ["If p, d or f levels of Sb form a band edge, spin–orbit coupling mixes them, which can brighten a weak or forbidden transition, though not one that parity forbids, and can shrink the spread between polarisations.", "Coordinates of k are in the reciprocal axes of the conventional cell.", "The remaining notes are on the crystal's structure and ground state.", "Without spin–orbit coupling, a narrow gap in r²SCAN+rVV10 of a compound of Sb, Te, Hg or Tl can be too wide as well as too narrow.", "With spin–orbit coupling a gap in r²SCAN+rVV10 is usually too narrow, so it needn't be nearer the real one than the gap without."], "caution": "Some of these results are doubtful; see the notes after them.", "values": {"refractive_index_at_long_wavelengths": 3.22, "electronic_permittivity": 10.4, "refractive_index_at_589_nm": 3.83, "refractive_index_at_589_nm_by_polarisation": {"along a": 3.93, "along b": 3.98, "along c": 3.62}, "birefringence_at_long_wavelengths": 0.242, "birefringence_at_589_nm": 0.354, "abbe_number": null, "onset_of_direct_absorption_at_1_per_μm_eV": 1.1, "onset_above_band_gap_eV": 0.3, "onset_of_direct_absorption_at_10_per_μm_eV": 1.84, "direct_absorption_at_589_nm_per_μm": 21, "efficiency_of_an_ideal_solar_cell_0.5_μm_thick_by_direct_absorption_percent": 20.6}, "structure": {"cell": {"a": 7.197, "b": 14.161, "c": 6.967}, "sites": [["Ba", "8j", 0.2038, 0.3632, 0], ["Zn", "4a", 0, 0, 0.25], ["Sb", "8j", 0.2054, 0.1104, 0]], "relaxed_in": "r²SCAN+rVV10", "starting_structure": "a measured one from the Crystallography Open Database"}, "ground_state": {"method": "r²SCAN+rVV10", "program": "dft", "energy_above_hull_meV_per_atom": 0, "magnetic_order": "none"}, "notes_on_the_results": {"notes": ["Every transition is moved up by 0.28 eV, which makes the least direct gap 0.99 eV, as in HSE06. The band gap in HSE06 is 0.80 eV, and without phonons nothing is absorbed between the two.", "The transition across r²SCAN+rVV10's least direct gap, at the zone-boundary point k = (0, 1, 0), is forbidden or nearly so: its Kane energy 2|p|²/m is under 0.01 eV. The first transition at that point whose mean Kane energy is 1 eV or more lies 1.25 eV higher.", "Some polarisation reaches 1 per μm at 1.05 eV, and at 1.22 eV all of them do, a spread of 0.17 eV. By axis, it is first reached at 1.22 eV along a, 1.11 eV along b and 1.05 eV along c.", "Up to 8 eV, the mean ε₂, smoothed, has a peak of 13 at 3.6 eV.", "Light of 589 nm lies above the direct gap, so the index there is the real part of a complex one, which we haven't tested and which can change fast with the wavelength. The mean index doesn't rise from 656 nm to 486, where it is 3.99 and 3.72, so it has no Abbe number.", "Sunlight (AM1.5G) offers 54.5 mA/cm² above the band gap of 0.80 eV, of which a film 500 nm thick on a mirror, with no reflection at its front, absorbs 43.9. With only the radiative loss of a perfect absorber with that gap, a film's efficiency would be 20.6%.", "Spin–orbit coupling, which is left out, narrows the least direct gap by 0.20 eV, and may move the onsets by as much.", "The onsets share the error of HSE06's gap. In our tests on 27 semiconductors to which it gave under 1 eV, HSE06 missed the measured gap by 0.2 eV on average."]}, "run_times": {"this_property": ["HSE06 single point with band energies (10 atoms, 48 k-points, bands at 2 k-points): 2.2 min on 16 vCPUs (AMD EPYC).", "r²SCAN+rVV10 single point with independent-particle optics, 2 runs (10 atoms, 96 k-points): 37 s (1 k-point for the optics, 38 empty bands) and 8.4 min (81 empty bands) on 4 vCPUs (AMD EPYC).", "Together these used 72 vCPU-minutes."]}}